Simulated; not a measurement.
{"formula": "La2CuZn3", "space_group": "Fmmm", "property": "electric field gradients and quadrupole couplings", "method": {"name": "r²SCAN", "program": "dft", "known_error": "In our tests on 74 crystals, 83 quadrupole couplings of various elements lay typically 10% from the measured ones, and within 25% four times in five, though small ones can be far off."}, "notes": ["The gradients are for atoms at rest. Vzz is the tensor's principal value of largest size. A coupling is the size of eQVzz/h, for the isotope's tabulated quadrupole moment Q (Stone, IAEA, INDC(NDS)-0833, 2021). A site's number counts its element's sites in the structure's order."], "caution": "Some of these results are doubtful; see the notes after them.", "values": {"sites": {"La1": {"Vzz_1e21_V_per_m2": 5.68, "asymmetry": 0.1, "isotope": "139La", "quadrupole_coupling_size_MHz": 28.3, "highest_NQR_line_MHz": 6.06}, "La2": {"Vzz_1e21_V_per_m2": 5.96, "asymmetry": 0.2, "isotope": "139La", "quadrupole_coupling_size_MHz": 29.7, "highest_NQR_line_MHz": 6.34}, "Cu": {"Vzz_1e21_V_per_m2": 7.48, "asymmetry": 0.07, "Vzz_axis": "along a", "isotope": "63Cu", "quadrupole_coupling_size_MHz": 39.8, "highest_NQR_line_MHz": 19.9}, "Zn1": {"Vzz_1e21_V_per_m2": 9.72, "asymmetry": 0.04, "isotope": "67Zn", "quadrupole_coupling_size_MHz": 28.7, "highest_NQR_line_MHz": 8.6}, "Zn2": {"Vzz_1e21_V_per_m2": 8.12, "asymmetry": 0.05, "isotope": "67Zn", "quadrupole_coupling_size_MHz": 24.0, "highest_NQR_line_MHz": 7.18}}}, "structure": {"cell": {"a": 7.393, "b": 9.1, "c": 15.768}, "sites": [["La", "8f", 0.25, 0.25, 0.25], ["La", "8g", 0.2436, 0, 0], ["Cu", "8i", 0, 0, 0.1672], ["Zn", "8i", 0, 0, 0.332], ["Zn", "16m", 0, 0.2488, 0.084]], "relaxed_in": "r²SCAN", "starting_structure": "a calculated one from the Alexandria database"}, "ground_state": {"method": "r²SCAN", "program": "dft", "energy_above_hull_meV_per_atom": 31, "magnetic_order": "none"}, "notes_on_the_results": {"notes": ["By Löwdin's projections, Cu's d orbitals hold 9.73 electrons, and dxy + dx²−y² − (dxz + dyz)/2 − dz² is −0.01, with z along the axis of Vzz. These counts move charge from anions to cations, so they compare only between sites with like neighbours, and to about 0.03 electron. A positive imbalance makes Vzz more positive, but uneven p orbitals, which aren't counted, often outweigh it.", "At La1, La2, Zn1 and Zn2, a coarser mesh of k-points may change the gradient by up to a quarter, or by 0.04 × 10²¹ V/m² where it is small."]}, "run_times": {"this_property": ["r²SCAN single point with electric field gradients (12 atoms, 720 k-points): 22 s on 16 vCPUs (AMD EPYC).", "r²SCAN single point with electric field gradients (12 atoms, 320 k-points): 54 s on 4 vCPUs (Intel Xeon).", "r²SCAN single point (12 atoms, 320 k-points): 88 s on 4 vCPUs (Intel Xeon).", "Together these used 15 vCPU-minutes."]}}